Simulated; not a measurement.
{"formula": "AgInHfTe3", "space_group": "Cmcm", "property": "electric field gradients and quadrupole couplings", "method": {"name": "r²SCAN+rVV10", "program": "dft", "known_error": "In our tests on 74 crystals, 83 quadrupole couplings of various elements lay typically 10% from the measured ones, and within 25% four times in five, though small ones can be far off."}, "notes": ["The gradients are for atoms at rest. Vzz is the tensor's principal value of largest size. A coupling is the size of eQVzz/h, for the isotope's tabulated quadrupole moment Q (Stone, IAEA, INDC(NDS)-0833, 2021). A site's number counts its element's sites in the structure's order.", "Spin–orbit coupling is left out, which can move the gradients at and beside In, Hf and Te. In our tests it moved some heavy elements' by next to nothing, and Bi's in Bi₂Se₃ by over half.", "The remaining notes are on the crystal's structure and ground state.", "The ground state's two gaps alone don't show whether spin–orbit coupling has inverted the bands.", "r²SCAN+rVV10 puts Cu's and Ag's filled d levels too high, so such a compound's gap is typically 0.6 to 1.1 eV too narrow, and can close."], "caution": "Some of these results are doubtful; see the notes after them.", "structure": {"cell": {"a": 4.139, "b": 14.832, "c": 11.01}, "sites": [["Ag", "4c", 0, 0.4539, 0.25], ["In", "4c", 0, 0.7539, 0.25], ["Hf", "4a", 0, 0, 0], ["Te", "4c", 0, 0.0776, 0.25], ["Te", "8f", 0, 0.3628, 0.036]], "relaxed_in": "r²SCAN+rVV10", "starting_structure": "a calculated one from the Open Quantum Materials Database"}, "values": {"sites": {"Ag": {"Vzz_1e21_V_per_m2": 2.06, "asymmetry": 0.63}, "In": {"Vzz_1e21_V_per_m2": 1.77, "asymmetry": 0.51, "Vzz_axis": "along c", "isotope": "115In", "quadrupole_coupling_size_MHz": 33.0, "highest_NQR_line_MHz": 5.39}, "Hf": {"Vzz_1e21_V_per_m2": 11.5, "asymmetry": 0.92, "isotope": "177Hf", "quadrupole_coupling_size_MHz": 935, "highest_NQR_line_MHz": 182}, "Te1": {"Vzz_1e21_V_per_m2": 7.26, "asymmetry": 0.53}, "Te2": {"Vzz_1e21_V_per_m2": 11.0, "asymmetry": 0.31}}}, "ground_state": {"method": "r²SCAN+rVV10", "program": "dft", "energy_above_hull_meV_per_atom": 111, "magnetic_order": "none"}, "notes_on_the_results": {"notes": ["By Löwdin's projections, In's p orbital along the axis of Vzz holds 0.38 electrons, and the two across it 0.40 each on average. These counts move charge from anions to cations, so they compare only between sites with like neighbours, and to about 0.03 electron. In our tests an imbalance of under 0.2 electron followed the gradient poorly.", "Where the asymmetry is near 1, Vzz's sign and axis say little."]}, "run_times": {"this_property": ["r²SCAN+rVV10 single point with electric field gradients (12 atoms, 120 k-points): 50 s on 4 vCPUs (Intel Xeon).", "r²SCAN+rVV10 single point (12 atoms, 120 k-points): 69 s on 4 vCPUs (Intel Xeon).", "Together these used 7.9 vCPU-minutes."]}}